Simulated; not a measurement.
{"what": "Decomposition of CH3CHCHN(CH3)CH3 in the gas", "formula": "C5H11N", "about": "The first step by which one uncharged molecule falls into two, in the gas, which competes with atomic layer deposition. Routes of several steps, chains of radicals, reactions between molecules and those on surfaces weren't searched, and any of them can be far faster. The molecule is a precursor, a co-reactant or a possible by-product of a cycle that deposits a conductor, and may never have been made. Formulas show which atoms are joined, and no multiple bonds.", "method": {"program": "Our DFT code, in Gaussian basis sets, with all electrons and scalar relativity (X2C), but for the values that are marked as in plane waves.", "search": "The learned potential OrbMol-v2 searched each species' shapes, conformers and spins. It also ranked the breaking of every bond outside a ring, and the usual eliminations, in which an atom or group moves through a ring of up to six to another that then leaves. It sought the saddles of up to six with low products. DFT followed the loss of each ligand from a metal, and what the potential found likeliest of the rest. Retro-ene steps, those that break two bonds of a ring, and most within one alkyl group weren't searched.", "structures": "The lowest few forms of each low spin, and the saddles, were relaxed in PBE0-D3(BJ), which also gave the harmonic vibrations. That used x2c-TZVPPall on C and H, and the energies' basis on other atoms.", "energies": "Single points on those structures, each with a search for lower electronic states, in x2c-TZVPPall (quadruple zeta from K on) with added diffuse functions, and with no counterpoise correction. Open shells are unrestricted, and so is a singlet where that lowers it. Each species has the spin that is lowest in ωB97M-V, which is the main method, and a saddle has the molecule's. ωB97M(2) is a double hybrid, which can fail badly for a partly filled d shell.", "CCSD(T)": "On restricted Hartree–Fock orbitals, in x2c-TZVPPall, plus MP2's change on going to x2c-QZVPPall with added diffuse functions. Hf to Hg instead have cc-pwCVTZ-PP and cc-pwCVQZ-PP, with core potentials. The valence is correlated, with any shells just under it. It isn't extrapolated to a complete basis.", "ωB97M-V in PySCF": "A repeat in a second code, PySCF, on the same structures, in def2-TZVPPD, which has core potentials beyond Kr and otherwise no relativity.", "plane_waves": "Four functionals that are used on metals' surfaces are shown for comparison, and enter no rate. They are PAW single points on the same structures and spins, with 10 Å or more between periodic images, and cutoffs centred on 510 or 570 eV. RPBE has no dispersion, and optB88-vdW is close kin to rev-vdW-DF2, so their agreement shows little.", "thermal_terms": "An ideal gas of rigid rotors with unscaled harmonic vibrations, in one conformer. The entropy of modes under about 100 cm⁻¹ is damped by Grimme's formula. All the methods share these terms, and the spin–orbit shift.", "charges_and_bond_orders": "Intrinsic charges come from our DFT code's own form of intrinsic atomic orbitals, and bond orders are Wiberg–Mayer indices in similar orbitals.", "rates": "A channel with a saddle has transition-state theory's rate, with no tunnelling. One without is a rough ceiling, as no path was calculated: the equilibrium constant, times the rate at which its products would rejoin at every collision of hard spheres 5 Å across. That ceiling and kT/h cap every channel. A barrier to rejoining, a change of spin or the need to line up can make the real rate lower by powers of ten. Each is then slowed to 100 Pa of N2 by Lindemann and Hinshelwood's formula, with strong collisions and harmonic states. They're forward rates alone, and an error of 10 kJ/mol changes one 8-fold at 300 °C. The shared entropies' error can be tenfold too, and isn't in the spread."}, "check_against_measurements": "On 36 measured main-group bond enthalpies (nearly all to H, halogens or alkyls, and none of them to Ga or In), ωB97M-V is off by a mean of 10 kJ/mol (3.1%), and passes the marks that were set beforehand. Against 5 measured rates of silanes' and aluminium alkyls' eliminations at high pressure, the rates were off by a mean factor of 18.1 in ωB97M-V, 19.8 in PBE0-D3(BJ) and 86.0 in r²SCAN-D4. As free-energy barriers, in ωB97M-V, 8 differences between them of over 0.2 eV (0.68 on average) were 29% off, and 100% had the right sign. So ωB97M-V missed our pass mark (tenfold, with differences under 50% off and 85% right in sign). No transition metal's rate was checked, nor the slowing at low pressure.", "searched": {"starts_of_the_molecule": 32, "channels_ranked_by_the_learned_potential": 9, "saddles_sought": 1, "saddles_that_it_found": 0}, "doubts": ["A molecule with a ring or a multiple bond often falls apart fastest by a shift of hydrogen, a retro-ene step or its ring's opening, which the total lacks.", "Some of these results are doubtful; see the notes after them."], "channels": [{"reaction": "CH3CHCHN(CH3)CH3 → CH3CHCHNCH3 + CH3", "how": "a covalent bond breaks", "products_less_the_molecule": {"enthalpy_at_298_K_kJ_per_mol": {"ωB97M-V": 276.1, "PBE0-D3(BJ)": 265.8, "r²SCAN-D4": 236.6, "ωB97M(2)": 282.2, "CCSD(T)": 273.7, "ωB97M-V in PySCF": 276.7}, "agreement": "They agree on its sign, and span 46 kJ/mol, or 17% of ωB97M-V's.", "the_same_in_plane_waves": {"rev-vdW-DF2": 268.2, "r²SCAN+rVV10": 238.8, "optB88-vdW": 259.1, "RPBE": 225.1}, "PBE0-D3(BJ)_entropy_at_298_K_and_1_bar_J_per_mol_K": 169}, "ceiling_on_the_forward_rate_at_300_°C": {"log10_per_s_in_100_Pa_of_N2": {"ωB97M-V": -6.3, "PBE0-D3(BJ)": -5.3, "r²SCAN-D4": -2.7, "ωB97M(2)": -6.8, "CCSD(T)": -6.1}, "in_ωB97M-V": {"at_high_pressure": {"log10_per_s": -6.3, "Arrhenius_energy_kJ_per_mol": 276, "log10_of_the_prefactor_per_s": 18.9}, "log10_of_the_share_of_10_Pa_of_this_reactant_that_this_step_alone_would_split_at_equilibrium": -6.1}}}, {"reaction": "CH3CHCHN(CH3)CH3 → CH3N(CH3)CHCHCH2 + H", "how": "a covalent bond breaks", "products_less_the_molecule": {"enthalpy_at_298_K_kJ_per_mol": {"ωB97M-V": 351.4, "PBE0-D3(BJ)": 335.8, "r²SCAN-D4": 328.8, "ωB97M(2)": 356.1, "CCSD(T)": 355.0, "ωB97M-V in PySCF": 351.9}, "agreement": "They agree on its sign, and span 27 kJ/mol, or 8% of ωB97M-V's.", "the_same_in_plane_waves": {"rev-vdW-DF2": 340.3, "r²SCAN+rVV10": 328.9, "optB88-vdW": 336.8, "RPBE": 320.4}, "PBE0-D3(BJ)_entropy_at_298_K_and_1_bar_J_per_mol_K": 118}, "ceiling_on_the_forward_rate_at_300_°C": {"log10_per_s_in_100_Pa_of_N2": {"ωB97M-V": -15.2, "PBE0-D3(BJ)": -13.7, "r²SCAN-D4": -13.1, "ωB97M(2)": -15.6, "CCSD(T)": -15.5}, "in_ωB97M-V": {"at_high_pressure": {"log10_per_s": -15.2, "Arrhenius_energy_kJ_per_mol": 354, "log10_of_the_prefactor_per_s": 17.1}, "log10_of_the_share_of_10_Pa_of_this_reactant_that_this_step_alone_would_split_at_equilibrium": -10.9}}}, {"reaction": "CH3CHCHN(CH3)CH3 → HN(CH3)2 + CH3CCH", "how": "an elimination", "products_less_the_molecule": {"enthalpy_at_298_K_kJ_per_mol": {"ωB97M-V": 144.0, "PBE0-D3(BJ)": 165.4, "r²SCAN-D4": 158.3, "ωB97M(2)": 141.3, "CCSD(T)": 138.5, "ωB97M-V in PySCF": 144.5}, "agreement": "They agree on its sign, and span 27 kJ/mol, or 19% of ωB97M-V's.", "the_same_in_plane_waves": {"rev-vdW-DF2": 156.3, "r²SCAN+rVV10": 160.9, "optB88-vdW": 152.1, "RPBE": 121.7}, "PBE0-D3(BJ)_entropy_at_298_K_and_1_bar_J_per_mol_K": 162}, "saddle": "In 48 tries the learned potential found no saddle that joins these, which doesn't show that there is none. It has no rate."}], "these_channels_together": {"conditions": "10 Pa of the vapour in 100 Pa of N2. In ωB97M-V at 300 °C the fastest is CH3CHCHN(CH3)CH3 → CH3CHCHNCH3 + CH3, which has only a ceiling. It's for single molecules, with no oligomer counted.", "fastest_of_them_at_300_°C": "the same in every method", "log10_of_the_ceiling_on_the_forward_rate_per_s": {"100 °C": {"ωB97M-V": -19.7, "PBE0-D3(BJ)": -18.3, "r²SCAN-D4": -14.2, "ωB97M(2)": -20.6, "CCSD(T)": -19.4}, "200 °C": {"ωB97M-V": -11.6, "PBE0-D3(BJ)": -10.4, "r²SCAN-D4": -7.2, "ωB97M(2)": -12.3, "CCSD(T)": -11.3}, "300 °C": {"ωB97M-V": -6.3, "PBE0-D3(BJ)": -5.3, "r²SCAN-D4": -2.7, "ωB97M(2)": -6.8, "CCSD(T)": -6.1}, "400 °C": {"ωB97M-V": -2.5, "PBE0-D3(BJ)": -1.7, "r²SCAN-D4": 0.5, "ωB97M(2)": -3.0, "CCSD(T)": -2.4}}, "spread_across_methods_in_powers_of_ten": {"100 °C": 6.4, "200 °C": 5.0, "300 °C": 4.2, "400 °C": 3.5}, "°C_at_which_the_ceiling_on_the_forward_rate_reaches_0.01_per_s": {"ωB97M-V": 420, "PBE0-D3(BJ)": 390, "r²SCAN-D4": 320, "ωB97M(2)": 435, "CCSD(T)": 410}, "°C_at_which_CH3CHCHN(CH3)CH3 → CH3CHCHNCH3 + CH3_alone_would_split_1%_of_10_Pa_of_its_reactant_at_equilibrium": {"ωB97M-V": 580, "PBE0-D3(BJ)": 545, "r²SCAN-D4": 455, "ωB97M(2)": 595, "CCSD(T)": 570}}, "species": [{"species": "CH3CHCHN(CH3)CH3", "spin_in_ωB97M-V": "singlet", "in_PBE0-D3(BJ)": {"bond_lengths_Å": {"C–H": [1.08, 1.09, 1.1], "C–C": [1.34, 1.49], "C–N": [1.38, 1.44]}, "dipole_moment_D": 1.08, "highest_filled_level_eV": -5.46, "orbital_gap_eV": 5.29, "zero_point_energy_kJ_per_mol": 403.8, "entropy_at_298_K_J_per_mol_K": 357, "atoms_Å": "C 0.000 0.000 0.000; H 0.729 -0.783 0.218; H 0.479 0.964 0.195; H -0.814 -0.097 0.726; C -0.492 -0.098 -1.405; H -1.197 0.658 -1.734; C -0.122 -1.073 -2.239; H 0.606 -1.809 -1.905; N -0.585 -1.314 -3.518; C -1.485 -0.349 -4.085; H -1.844 -0.713 -5.048; H -2.345 -0.211 -3.428; H -1.012 0.634 -4.238; C 0.368 -1.870 -4.445; H 1.080 -1.122 -4.828; H 0.939 -2.659 -3.953; H -0.156 -2.310 -5.296"}}, {"species": "CH3", "spin_in_ωB97M-V": "doublet", "in_PBE0-D3(BJ)": {"bond_lengths_Å": {"C–H": [1.08]}, "atoms_Å": "C 0.000 0.000 0.000; H 0.208 0.568 0.894; H -0.318 -1.029 0.076; H 0.110 0.460 -0.970"}}, {"species": "CH3CHCHNCH3", "spin_in_ωB97M-V": "doublet", "in_PBE0-D3(BJ)": {"bond_lengths_Å": {"C–H": [1.08, 1.09, 1.1], "C–C": [1.39, 1.48], "C–N": [1.3, 1.43]}, "atoms_Å": "C 0.000 0.000 0.000; H -0.095 0.079 1.081; H 0.596 0.842 -0.367; H 0.567 -0.905 -0.243; C -1.331 -0.023 -0.644; H -1.383 -0.099 -1.725; C -2.536 0.047 0.052; H -3.462 0.020 -0.537; N -2.592 0.140 1.352; C -3.893 0.205 1.945; H -3.981 1.125 2.531; H -4.011 -0.620 2.655; H -4.719 0.167 1.220"}}, {"species": "CH3N(CH3)CHCHCH2", "spin_in_ωB97M-V": "doublet", "in_PBE0-D3(BJ)": {"bond_lengths_Å": {"C–H": [1.08, 1.09, 1.1], "C–C": [1.38, 1.39], "C–N": [1.37, 1.44]}, "atoms_Å": "C 0.000 0.000 0.000; H -1.052 -0.021 0.245; H 0.706 0.019 0.821; C 0.424 0.015 -1.310; H -0.337 -0.012 -2.083; C 1.751 0.068 -1.703; H 2.527 0.135 -0.948; N 2.222 -0.018 -2.987; C 1.291 -0.016 -4.081; H 0.530 -0.782 -3.930; H 1.824 -0.243 -5.004; H 0.784 0.953 -4.203; C 3.511 0.561 -3.264; H 3.458 1.647 -3.431; H 4.181 0.380 -2.423; H 3.944 0.098 -4.152"}}, {"species": "H", "spin_in_ωB97M-V": "doublet"}, {"species": "HN(CH3)2", "spin_in_ωB97M-V": "singlet", "in_PBE0-D3(BJ)": {"bond_lengths_Å": {"C–H": [1.09, 1.1], "C–N": [1.45], "N–H": [1.01]}, "atoms_Å": "C 0.000 0.000 0.000; H -0.868 -0.658 0.091; H -0.229 0.743 -0.765; H 0.844 -0.614 -0.354; N 0.241 0.653 1.266; H 0.952 1.363 1.157; C 0.626 -0.271 2.308; H 1.496 -0.897 2.051; H -0.209 -0.944 2.522; H 0.853 0.274 3.225"}}, {"species": "CH3CCH", "spin_in_ωB97M-V": "singlet", "in_PBE0-D3(BJ)": {"bond_lengths_Å": {"C–H": [1.06, 1.09], "C–C": [1.2, 1.45]}, "atoms_Å": "C 0.000 0.000 0.000; H -0.689 0.793 0.166; C 0.777 -0.894 -0.187; C 1.716 -1.974 -0.413; H 1.793 -2.207 -1.477; H 1.401 -2.880 0.109; H 2.712 -1.706 -0.054"}}], "relaxed_again_in_plane_waves": {"method": "From the same search, relaxed in rev-vdW-DF2 with the spin held, and with vibrations by finite differences. Its entropy is harmonic, at 1 bar, with softer modes raised to 50 cm⁻¹.", "species": [{"species": "CH3CHCHN(CH3)CH3", "in_rev-vdW-DF2": {"spin": "singlet", "entropy_at_298_K_J_per_mol_K": 354, "wavenumbers_cm⁻¹_(imaginary_as_negative)": "132 158 192 201 230 257 356 374 445 551 756 844 914 937 1022 1047 1078 1086 1091 1129 1210 1286 1325 1333 1370 1395 1420 1426 1429 1435 1450 1455 1471 1661 2845 2852 2915 2952 2972 2976 2997 3020 3024 3039 3072"}}]}, "notes_on_the_results": {"doubts": ["The total lacks CH3CHCHN(CH3)CH3 → HN(CH3)2 + CH3CCH, which has no rate but may be faster."]}, "run_times": ["search over shapes, conformers and spins, with the learned potential OrbMol-v2, 6 runs (4 to 17 atoms): 13 to 47 s each on 4 vCPUs (AMD EPYC, Intel Xeon).", "rev-vdW-DF2 relaxations and vibrations in plane waves, in our DFT code (17 atoms): 1,080 s on 8 vCPUs (AMD EPYC).", "single points in four functionals in plane waves, in our DFT code, 8 runs (1 to 17 atoms): 61 to 264 s each on 8 vCPUs (AMD EPYC).", "PBE0-D3(BJ) relaxations and vibrations, in our DFT code (17 atoms): 38 s on 8 vCPUs (AMD EPYC).", "single points in four functionals, with PBE0's charges and bond orders, in our DFT code (17 atoms): 39 s on 8 vCPUs (AMD EPYC).", "survey of the ways to fall apart, with the learned potential OrbMol-v2 (17 atoms): 72 s on 4 vCPUs (AMD EPYC).", "CCSD(T) in a triple-zeta basis, and MP2 in a quadruple-zeta one, in our DFT code, 3 runs (13 to 17 atoms): 51 to 376 s each on 16 vCPUs (AMD EPYC).", "PBE0-D3(BJ) relaxations and vibrations, in our DFT code, 6 runs (1 to 16 atoms): 3 to 125 s each on 4 vCPUs (AMD EPYC).", "single points in four functionals, with PBE0's charges and bond orders, in our DFT code, 6 runs (1 to 16 atoms): 4 to 91 s each on 4 vCPUs (AMD EPYC).", "CCSD(T) in a triple-zeta basis, and MP2 in a quadruple-zeta one, in our DFT code, 3 runs (1 to 7 atoms): 2 to 9 s each on 4 vCPUs (AMD EPYC).", "search for a saddle point, with the learned potential OrbMol-v2 (17 atoms): 254 s on 4 vCPUs (Intel Xeon).", "CCSD(T) in a triple-zeta basis, and MP2 in a quadruple-zeta one, in our DFT code (10 atoms): 8 s on 8 vCPUs (AMD EPYC)."]}